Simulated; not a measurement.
{"formula": "Ca2P2Se6", "space_group": "P2_1/c", "property": "relaxed structure and formation energy", "method": {"name": "r²SCAN", "program": "dft", "known_error": "On compounds other than oxides and halides in our tests, it missed measured formation enthalpies by 0.06 eV per atom and volumes by 1.6% on average. Its competing phases and elements may have used one too. Put on one zero, their energies agreed within 0.13 meV per atom in nine of ten, but about one magnetic run in fifty ended in another state."}, "notes": ["A learned potential took the relaxation's first steps, and DFT finished it. No distortion of lower symmetry was looked for, except any that an order of spins or orbitals brings, so the crystal may be unstable against one.", "The hull is built from a list of measured and predicted phases of these elements, in the same method. Most of those were relaxed by a learned potential and then loosely by DFT, which in a few left the potential's cell as it was.", "A label such as Se1 counts that element's sites, in the structure's order.", "The formation energy is relative to fcc Ca, black P (measured enthalpies usually start from red P or else from white P, which lies higher) and trigonal Se.", "The gap in r²SCAN is typically 20 to 30% too narrow, by our tests."], "caution": "Some of these results are doubtful; see the notes after them.", "values": {"formation_energy_eV_per_atom": -1.057, "energy_above_hull_meV_per_atom": 0, "cohesive_energy_eV_per_atom": 3.67, "band_gap_eV": 2.61, "gap_is_direct": true, "least_direct_gap_eV": 2.61, "density_g_per_cm3": 4.04, "volume_Å3_per_atom": 25.32, "magnetic_order": "none", "dimensions_of_bonding": 3, "is_polar": false, "nearest_neighbours_Å": {"P–Se": 2.19, "Ca–Se": 3.01}, "neighbours": {"Ca": "8 Se at 3.01 to 3.37 Å", "P": "3 Se at 2.19 Å and 1 P at 2.24 Å", "Se1": "1 P at 2.19 Å and 3 Ca (1 at 3.06, 1 at 3.08 and 1 at 3.37 Å)", "Se2": "1 P at 2.19 Å and 3 Ca (1 at 3.15, 1 at 3.18 and 1 at 3.35 Å)", "Se3": "1 P at 2.19 Å and 2 Ca at 3.01 and 3.04 Å"}, "shortest_distances_of_other_pairs_Å": {"Ca–P": 3.73}, "lowest_mixture_of_other_formulas": [{"formula": "CaSe", "space_group": "Fm-3m", "share_of_atoms": 0.4, "formation_energy_eV_per_atom": -2.324, "structure_is_from": "the Materials Project"}, {"formula": "P2Se7", "space_group": "P-1", "share_of_atoms": 0.36, "formation_energy_eV_per_atom": -0.056, "structure_is_by_analogy": true}, {"formula": "PSe", "space_group": "P2_1/c", "share_of_atoms": 0.24, "formation_energy_eV_per_atom": -0.102, "structure_is_from": "the Materials Project"}], "energy_above_that_mixture_meV_per_atom": -83}, "measured": ["Measured at an unlisted temperature: a = 6.859 Å, b = 7.519 Å, c = 11.652 Å and β = 124.02° (Jörgens et al., Zeitschrift für anorganische und allgemeine Chemie 629, 429, 2003; COD 1536182). The relaxed volume is 1.7% larger. In the measured cell, the relaxed fractional coordinates put every atom within 0.03 Å of its measured place.", "Measured: volume 24.90 Å³/atom (diffraction)."], "structure": {"cell": {"a": 6.897, "b": 7.575, "c": 11.697, "beta": 124.04}, "sites": [["Ca", "4e", 0.2145, 0.1154, 0.2529], ["P", "4e", 0.1289, 0.6064, 0.0636], ["Se", "4e", 0.0947, 0.1898, 0.9352], ["Se", "4e", 0.2737, 0.7011, 0.9493], ["Se", "4e", 0.3877, 0.0127, 0.7631]], "relaxed_in": "r²SCAN", "before_relaxation": {"source": "a measured one from the Crystallography Open Database", "space_group": "P2_1/c", "cell": {"a": 6.859, "b": 7.519, "c": 11.652, "beta": 124.02}, "sites": [["Ca", "4e", 0.2143, 0.1123, 0.253], ["P", "4e", 0.1277, 0.607, 0.0636], ["Se", "4e", 0.0997, 0.1893, 0.9373], ["Se", "4e", 0.2761, 0.7026, 0.9505], ["Se", "4e", 0.3852, 0.0117, 0.7643]]}}, "notes_on_the_results": {"notes": ["Through its 8 Se, Ca shares edges with 4 Ca and 2 P, and corners with 6 Ca and 4 P. Through its 3 Se, P shares edges with 2 Ca, and corners with 4 Ca.", "Learned potentials relaxed some other structures of this formula and put them higher, and DFT didn't calculate them, so one may still be lower. The nearest is in space group R-3, and is estimated to lie about 40 meV per atom higher.", "The relaxed crystal is itself among the listed phases, one from the Materials Project, and the Materials Project or the COD lists a sample in its space group.", "No moments survive from a start with parallel spins.", "The band gap is direct, at the zone-boundary point k = (0.5, 0, 0). The valence bands are as high at a point near k = (0.33, 0.1, −0.21), to within 0.01 eV. Here k is in the reciprocal axes of the conventional cell."]}, "run_times": {"relaxation_and_ground_state": ["r²SCAN single point (20 atoms, 24 k-points, spin-polarised): 23 s on 4 vCPUs (AMD EPYC).", "r²SCAN single point (20 atoms, 90 k-points): 16 s on 16 vCPUs (AMD EPYC).", "r²SCAN relaxation (20 atoms, 24 k-points, 5 steps): 13 s on 16 vCPUs (AMD EPYC).", "r²SCAN single point with band energies, 2 runs (20 atoms, 24 k-points): 17 s (bands at 50 k-points) and 18 s (bands at 71 k-points) on 16 vCPUs (AMD EPYC).", "Together these used 19 vCPU-minutes."]}}